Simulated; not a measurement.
{"fragment": "SiCl2", "formula": "SiCl2", "face": "δ-Ni₂Si(100)", "about": "Part of a network of reactions for the thermal atomic layer deposition of Ni2Si on itself. The slab was cut from the crystal at rev-vdW-DF2's lattice (a = 5.016, b = 3.715, c = 7.040 Å), and is 6.9 Å thick, with its lowest 44% of atoms held and Ni outermost. In rev-vdW-DF2 it had the lowest surface energy, by only 1 to 3%, of 57 endings of 9 low-index faces that aren't polar, each in its smallest cell, at chemical potentials midway between those of the film's equilibria with its two neighbouring solids. In rev-vdW-DF2's tests of this slab with Cl, CO and an adatom, a finer k-mesh than the energies' moved an energy of adsorption by up to 0.007 eV (0.5%), a wider cell (where the site was the same) by 0.009 eV (0.7%), and more held layers by 0.07 eV (5.0%), where the percentages are of those energies' mean size. The film is taken to be this form of the crystal, though it may grow in another, or be amorphous.", "method": "Plane-wave PAW DFT. rev-vdW-DF2 made the structures and vibrations, from starts that learned potentials proposed, and r²SCAN+rVV10, optB88-vdW and RPBE are single points on those structures. optB88-vdW is close kin to rev-vdW-DF2, so their agreement shows little, and RPBE has no dispersion, so it binds large fragments too weakly. A star marks what is adsorbed. Each fragment is alone in its cell on a clean face, where a film that grows is crowded and rough. Energies are electronic, with no zero-point energy unless they say so. The slab is Ni48Si24, with its lowest 32 atoms held, in a cell of 1.05 nm² by 22.5 Å, with a dipole correction. Its k-mesh is 2×2 shifted for structures and 3×3 for energies, which are extrapolated from a Gaussian smearing of 0.2 eV. Each energy had a search for lower electronic states. rev-vdW-DF2's also tested for a magnet, and the other methods have spin only where it found one. Free molecules and solids were relaxed in rev-vdW-DF2 too, in cells and meshes of their own, and each method has one cutoff for them and the slab. Atoms count as bonded within 1.22 times the sum of their covalent radii plus 0.1 Å, and hollows of different stacking aren't told apart. Wavenumbers are with the slab held still, so by the reduced mass the stretch of a bond to one of its atoms is too low, by up to about half where that atom is much the lighter.", "search": "The learned potential PET-MAD relaxed 112 starts, which were made by docking it at random sites. It then tried 64 changes to the lowest. Another learned potential relaxed 144 more starts. DFT relaxed 5 of the proposed structures.", "known_errors": ["Against 9 binding energies of H, O and small molecules on Ru, Rh and Ir, derived from measurements, the mean absolute error was 0.33 eV (29% of the mean size) in rev-vdW-DF2, 0.49 (43%) in r²SCAN+rVV10, 0.33 (29%) in optB88-vdW and 0.29 (25%) in RPBE. In rev-vdW-DF2, all of them were too strong. RPBE's error is mostly that of NH₃ and two alkanes, which it binds too weakly or not at all. In rev-vdW-DF2, 7 differences between them of over 0.2 eV (0.61 on average) were 25% off, and 100% had the right sign. So rev-vdW-DF2 missed our pass mark (0.2 eV and 25%, with differences under 50% off and 85% right in sign). Trends between faces are barely tested. No measured case had a halogen, a precursor or a large ligand, or was on Mo or a compound.", "A random 75 early fragments were searched again, about three times as hard and from another seed. In rev-vdW-DF2 that found a state over 0.1 eV lower (3% of a mean formation energy) in 6 of them, by at most 0.8 eV. The larger ones among them had had about 50 to 65 starts on PET-MAD, where later ones have 112."], "first_starts_that_became_something_else_on_PET-MAD": {"SiCl* + Cl*": 9, "2 Cl* + Si*": 1}, "adsorption_energy_eV": {"reaction": "SiCl2(g) → SiCl2*", "rev-vdW-DF2": -2.7, "r²SCAN+rVV10": -3.21, "optB88-vdW": -2.56, "RPBE": -1.88, "range": "1.33 eV, 51% of their mean size (0.65 eV without RPBE)", "signs": "agree"}, "formation_energy_eV": {"reaction": "2 HCl(g) + SiH4(g) → SiCl2* + 3 H2(g)", "rev-vdW-DF2": -2.9, "r²SCAN+rVV10": -3.12, "optB88-vdW": -2.81, "RPBE": -1.96, "range": "1.16 eV, 43% of their mean size (0.31 eV without RPBE)", "signs": "agree"}, "desorption": {"about": "Whole, by detailed balance with an ideal gas, assuming that every collision sticks with no barrier, on 15 sites a nm². It may react sooner. The adsorbate's atoms vibrate harmonically on a rigid slab, with imaginary modes and those under 50 cm⁻¹ raised to that, which understates the entropy of what is loosely bound.", "°C": [200, 300, 400], "rev-vdW-DF2_zero_point_change_on_adsorbing_eV": 0.04, "free_energy_of_adsorption_at_10_Pa_eV": {"rev-vdW-DF2": [-1.38, -1.12, -0.86], "r²SCAN+rVV10": [-1.89, -1.63, -1.37], "optB88-vdW": [-1.24, -0.98, -0.72], "RPBE": [-0.55, -0.29, -0.04]}, "log10_rate_constant_per_s": {"rev-vdW-DF2": [-10.8, -5.9, -2.6], "r²SCAN+rVV10": [-16.2, -10.5, -6.4], "optB88-vdW": [-9.3, -4.7, -1.5], "RPBE": [-2.0, 1.3, 3.6], "range": [14.2, 11.8, 10.0], "range_without_RPBE": [6.9, 5.8, 4.9]}}, "in_rev-vdW-DF2": {"bonded": "Si to 3 Ni; Cl to 1 Ni", "bonds_to_the_slab_Å": {"Si2–Ni(s)": [2.19, 2.34, 2.58], "Cl3–Ni(s)": [2.32]}, "own_bonds_Å": {"Cl1–Si2": 2.09, "Si2–Cl3": 2.2}, "bader_charge_e": 0.04, "bader_charges_e": {"Cl1": -0.73, "Si2": 1.39, "Cl3": -0.62}, "work_function_eV": {"clean": 4.95, "with_it": 5.19}, "d_band_centre_of_the_bonded_atoms_when_clean_eV": -1.52, "largest_move_of_a_slab_atom_Å": 0.28, "wavenumbers_cm-1": "50 70 89 132 160 193 220 395 499", "poses_and_their_eV_above_it_on_the_structures_mesh": [["Si to 3 Ni; Cl to 1 Ni", 0.0], ["Si to 2 Ni and 1 Si; Cl to 2 Ni", 0.05], ["Cl to 1 Ni; Si to 2 Ni and 1 Si", 0.15], ["Cl to 1 Ni (×2); Si to 2 Ni and 1 Si", 0.23], ["Cl to 1 Ni (×2); Si to 2 Ni and 1 Si", 0.27]], "structure_Å": "Cl1 0.00 0.00 2.40; Si2 1.14 1.29 1.22; Cl3 3.06 1.15 2.30; Ni(s) 1.05 1.02 -1.35; Ni(s) 0.41 2.98 0.02; Ni(s) 3.03 0.50 0.08"}, "run_times": ["a search for a fragment's poses with the learned potential PET-MAD (75 atoms): 333 s on 16 vCPUs (AMD EPYC).", "relaxations with a learned potential, and not DFT (75 atoms): 14 s on one shared H100.", "rev-vdW-DF2 relaxation of a slab, 6 runs (72 to 75 atoms): 23 to 84 s each on 16 vCPUs (AMD EPYC).", "rev-vdW-DF2 single point on a slab, with a search for lower electronic states, 4 runs (72 to 75 atoms): 21 to 274 s each on 16 vCPUs (AMD EPYC).", "r²SCAN+rVV10 single point on a slab, with a search for lower electronic states, 2 runs (72 to 75 atoms): 89 to 168 s each on 16 vCPUs (AMD EPYC).", "optB88-vdW single point on a slab, with a search for lower electronic states, 2 runs (72 to 75 atoms): 32 to 35 s each on 16 vCPUs (AMD EPYC).", "RPBE single point on a slab, with a search for lower electronic states, 2 runs (72 to 75 atoms): 26 to 32 s each on 16 vCPUs (AMD EPYC).", "rev-vdW-DF2 force constants of an adsorbate by finite differences in the DFT code (75 atoms): 165 s on 16 vCPUs (AMD EPYC)."]}